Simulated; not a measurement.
{"formula": "MgTiO3", "space_group": "R-3", "property": "the gap in a hybrid made for molecules, with unscreened exchange at long range", "method": {"name": "a long-range corrected hybrid, starting from the crystal as relaxed in r²SCAN", "program": "dft", "settings": {"hybrid": "CAM-B3LYP"}, "run_in": "CAM-B3LYP", "as_run": ["The DFT code calculated the crystal as relaxed in r²SCAN, with no atom moved, in CAM-B3LYP, which has 19% exact exchange at short range and 65% at long range, with parameters fitted to molecules."], "in_general": "CAM-B3LYP (Yanai et al., 2004) and LC-ωPBE (Vydrov and Scuseria, 2006) lack a crystal's screening. Spin–orbit coupling and zero-point motion are left out. Allowing for those, in our tests CAM-B3LYP's gaps were 1 to 3 eV too wide in semiconductors and main-group oxides, and LC-ωPBE's 4 to 5, reaching 5 and 7 with partly filled d shells. CAM-B3LYP was within about 1 eV in alkali halides and alkaline-earth fluorides. The DFT code gives the levels and the moments. Our own scripts find the band edges, taking levels between the k-mesh's points from a like hybrid of shorter range."}, "notes": ["The DFT code calculated the crystal as relaxed in r²SCAN, with no atom moved, in CAM-B3LYP, which has 19% exact exchange at short range and 65% at long range, with parameters fitted to molecules."], "structure": {"cell": {"a": 5.054, "c": 13.879}, "sites": [["Mg", "6c", 0, 0, 0.1454], ["Ti", "6c", 0, 0, 0.356], ["O", "18f", 0.0177, 0.3717, 0.92]], "relaxed_in": "r²SCAN", "starting_structure": "a measured one from the Crystallography Open Database"}, "values": {"band_gap_by_CAM-B3LYP_in_eV": 8.48}, "notes_on_the_results": {"notes": ["Band gap (CAM-B3LYP): 8.48 eV, indirect, from Γ to a point near k = (0.17, 0.33, 0.46). The least direct gap is 8.52 eV, at a point near k = (0.02, 0.43, 0.33). r²SCAN's own gap is 4.06 eV, from a point near k = (0.43, −0.41, 0.33) to a point near k = (0.17, 0.33, 0.46), and its least direct gap is 4.07 eV. Here k is in the reciprocal axes of the conventional cell."]}, "run_times": {"this_calculation": ["CAM-B3LYP single point (10 atoms, 4×4×4 k-mesh): 10 s on 16 vCPUs (Intel Xeon).", "The DFT code, double-range-separated hybrid single point with band energies (10 atoms, 4×4×4 k-mesh, bands at 4 k-points): 19 s on 16 vCPUs (Intel Xeon).", "Together these used 7.7 vCPU-minutes."]}}